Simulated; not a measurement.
{"formula": "FeAuI4", "space_group": "I-4", "property": "altermagnetism and spin splitting", "method": {"name": "r²SCAN+U+rVV10 (U = 2.5 eV on Fe)", "program": "dft", "known_error": "Its classing of a given order agreed with a second analysis for all 137 antiferromagnets in our tests, so it is as sure as the calculated order and structure."}, "notes": ["These values belong to the calculated collinear order, which may well not be the real one, and another order would have others.", "The values leave out spin–orbit coupling.", "The remaining notes are on the crystal's structure and ground state.", "In our tests on five chlorides and bromides, the gap in r²SCAN with a U was up to 1.5 eV too narrow.", "With spin–orbit coupling a gap in r²SCAN+U+rVV10 is usually too narrow, so it needn't be nearer the real one than the gap without.", "r²SCAN+U+rVV10 can choose the wrong magnetic order, or give one to a crystal that really has none."], "values": {"is_altermagnet": false, "largest_spin_moment_within_a_sphere_μB": 3.78}, "structure": {"cell": {"a": 6.129, "c": 11.67}, "sites": [["Fe", "2a", 0, 0, 0], ["Au", "2c", 0, 0.5, 0.25], ["I", "8g", 0.2287, 0.2643, 0.8784]], "relaxed_in": "r²SCAN+U+rVV10 (U = 2.5 eV on Fe)", "starting_structure": "a calculated one, made by putting other elements into a structure from the Materials Project or the Crystallography Open Database and relaxing it with the learned potential PET-OMat"}, "ground_state": {"method": "r²SCAN+U+rVV10", "program": "dft", "energy_above_hull_meV_per_atom": 104, "magnetic_order": "antiferromagnetic"}, "notes_on_the_results": {"notes": ["In the calculated order, spins are parallel out to 6.13 Å, and opposed in all of the Fe–Fe pairs at 7.27 Å and in none at 8.67 Å. The real crystal's pattern can be another.", "It isn't an altermagnet, since a translation takes one spin's atoms to the other's, which makes the two spins' bands the same at every k-point. None of the orders that were searched is one."]}}